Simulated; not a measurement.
{"formula": "Fe2MnGa", "space_group": "P4/mmm", "property": "orbital make-up of the electronic states", "method": {"name": "r²SCAN, with Löwdin's projections of the states", "program": "our DFT code", "known_error": "In our tests on 61 crystals, our DFT code and VASP agreed within 0.05 eV on a centre and 1 point on a share nine times in ten, but another choice of orbitals often changes a share by 10 to 60% of itself, and typically moves a centre by 0.1 eV, or by 0.3 for an early metal's d and 0.7 for a metal's p."}, "notes": ["Our DFT code projects the states on free atoms' orbitals, made orthogonal by Löwdin's method, and our own script averages over energy, so counts and shares are approximate.", "A shell's centre is the mean energy of the middle 80% of its filled states, over all its element's atoms, and its marks are the means around their 10% and 90% points. Its count includes its share of the bonds, so a formally empty shell has one too.", "Energies are from the Fermi level, and states are counted down to −12 eV, or −17 for Ga 4s and Ga 4p. A shell may have gaps between its marks, so its centre is a mean and needn't be a level. Weight in a distant band can pull a mark far out, and the centre too.", "Densities of states are of both spins, and are converged to about 5%, except beside narrow peaks and in dips. Those at the Fermi level are averaged over about 0.1 eV, so beside a steep edge they take in its tail.", "The rest of the states lies in shells that aren't named, such as most elements' outer s, or in no orbital, as between the atoms. Most metals' empty p shells aren't projected on, so their neighbours' counts and shares take in part of that weight.", "The remaining notes are on the crystal's structure and ground state.", "r²SCAN puts the magnetic metals Cr, Fe and Co too low in energy beside many of their compounds, so one that has been made can seem unstable, most of all where that element is among its competing phases.", "r²SCAN can give a metal moments that are too large, or that the real one lacks, and can choose the wrong order."], "values": {"filled_shells": {"Fe 3d": {"electrons_per_atom": 6.8, "centre_eV": -2.46, "lower_mark_eV": -4.4, "upper_mark_eV": -0.7}, "Mn 3d": {"electrons_per_atom": 5.8, "centre_eV": -2.31, "lower_mark_eV": -4.4, "upper_mark_eV": -0.7}, "Ga 4s": {"electrons_per_atom": 1.3, "centre_eV": -7.42, "lower_mark_eV": -9.5, "upper_mark_eV": -2.6}, "Ga 4p": {"electrons_per_atom": 2.7, "centre_eV": -3.79, "lower_mark_eV": -6.6, "upper_mark_eV": -1.4}}, "states_at_the_fermi_level_per_eV_per_atom": 0.57, "mean_states_per_eV_per_atom_in_ranges_from_the_fermi_level": {"−1.5 to 0 eV": 0.95, "−0.3 to 0 eV": 0.61, "0 to 0.3 eV": 0.54, "0 to 1.5 eV": 0.54}, "shares_at_the_fermi_level_percent": {"Fe 3d": 57, "Mn 3d": 27, "Ga 4p": 9, "Ga 4s": 1, "the rest": 6}, "states_at_the_fermi_level_per_eV_per_atom_of_its_element": {"Fe 3d": 0.65, "Mn 3d": 0.61, "Ga 4s": 0.031, "Ga 4p": 0.2}}, "structure": {"cell": {"a": 3.588, "c": 3.919}, "sites": [["Fe", "2e", 0, 0.5, 0.5], ["Mn", "1a", 0, 0, 0], ["Ga", "1c", 0.5, 0.5, 0]], "relaxed_in": "r²SCAN", "starting_structure": "a calculated one from the Open Quantum Materials Database"}, "ground_state": {"method": "r²SCAN", "program": "our DFT code", "energy_above_hull_meV_per_atom": 30, "magnetic_order": "ferromagnetic"}, "notes_on_the_results": {"notes": ["Within 1.5 eV of the Fermi level the density of states, per eV and atom and averaged over about 0.1 eV, is highest (1.42) at −0.95 eV. Within 1.5 eV of the Fermi level it is lowest (0.44) at +0.85 eV."]}, "run_times": {"this_property": ["Our DFT code, r²SCAN single point with density of states (4 atoms, 900 k-points, 5,508-point k-mesh for the density of states, spin-polarised): 41 s on 4 vCPUs (AMD EPYC)."]}}